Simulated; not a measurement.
{"formula": "NaCl·2H2O", "space_group": "P2_1/c", "property": "dielectric response", "method": {"name": "r²SCAN perturbation theory for the field, and r²SCAN+rVV10 finite displacements for the vibrations, at 0 K", "program": "dft"}, "notes": ["Harmonic stretches of bonds to H lie several per cent above the real ones.", "Any group that turns in the real crystal, and would add to the static permittivity, is held here in one orientation.", "The indices and the reflectance, at normal incidence, hold well below the gap and above the vibrations, and the polarisability is by Clausius and Mossotti's relation. A single permittivity is a mean over directions, and the single index and the reflectance follow from the mean electronic permittivity. The principal indices are listed lowest first, and the birefringence is their spread.", "Tensors have x along a and y in the plane of a and b, and a Born tensor is that of the atom at its site's listed position, with a row for each direction of the field. An element's sites are numbered in the structure's order.", "The listed frequencies are harmonic, at Γ and transverse, with each degenerate set given once. Stability away from Γ wasn't calculated.", "The remaining notes are on the crystal's structure and ground state.", "The gap in r²SCAN+rVV10 is typically 20 to 30% too narrow, by our tests."], "values": {"static_permittivity": 4.59, "electronic_permittivity": 2.21, "ionic_permittivity": 2.38, "refractive_index": 1.49, "principal_refractive_indices": [1.483, 1.485, 1.496], "birefringence": 0.013, "reflectance_below_the_gap": 0.038, "electronic_polarisability_Å3_per_formula_unit": 6.29, "static_permittivity_tensor": [[4.0, 0, -0.33], [0, 5.06, 0], [-0.33, 0, 4.72]], "electronic_permittivity_tensor": [[2.2, 0, -0.01], [0, 2.2, 0], [-0.01, 0, 2.24]], "born_charges_e": [{"site": "Na", "mean": 1.07, "tensor": [[1.11, 0.03, 0], [0.03, 1.07, 0.03], [0, 0.03, 1.04]]}, {"site": "O1", "mean": -0.97, "tensor": [[-0.84, 0.04, -0.04], [0.04, -1.09, -0.04], [-0.08, -0.09, -0.99]]}, {"site": "O2", "mean": -1.02, "tensor": [[-1.12, 0.17, 0.19], [0.17, -0.94, -0.1], [0.2, -0.11, -1.01]]}, {"site": "H1", "mean": 0.53, "tensor": [[0.32, -0.16, -0.04], [-0.1, 0.87, 0.17], [-0.03, 0.18, 0.38]]}, {"site": "H2", "mean": 0.53, "tensor": [[0.38, -0.07, -0.24], [-0.07, 0.41, 0.21], [-0.26, 0.23, 0.8]]}, {"site": "H3", "mean": 0.47, "tensor": [[0.4, 0.05, 0.11], [0.02, 0.37, -0.11], [0.15, -0.06, 0.63]]}, {"site": "H4", "mean": 0.51, "tensor": [[0.81, 0.27, -0.03], [0.27, 0.44, 0.02], [-0.04, 0.02, 0.27]]}, {"site": "Cl", "mean": -1.11, "tensor": [[-1.06, 0.08, 0.04], [0.09, -1.12, -0.04], [0.05, -0.05, -1.14]]}], "infrared_active_frequencies_cm-1": [59, 77, 91, 114, 120, 132, 136, 146, 153, 180, 187, 203, 208, 215, 222, 232, 234, 253, 253, 287, 287, 420, 440, 494, 514, 539, 542, 579, 602, 638, 639, 677, 697, 1606, 1606, 1647, 1649, 3501, 3502, 3511, 3525, 3580, 3597, 3667, 3673], "permittivity_that_each_adds": [0.1, 0.01, 0.12, 0.02, 0.14, 0.12, 0.2, 0.02, 0.29, 0.09, 0.02, 0.14, 0.12, 0.14, 0.03, 0.09, 0.01, 0.01, 0.04, 0.01, 0.01, 0.1, 0.16, 0.12, 0.01, 0.1, 0.0, 0.01, 0.01, 0.03, 0.0, 0.04, 0.01, 0.0, 0.01, 0.0, 0.0, 0.01, 0.0, 0.01, 0.01, 0.01, 0.01, 0.0, 0.01], "other_optical_frequencies_cm-1": [59, 77, 86, 89, 89, 116, 117, 129, 140, 143, 152, 164, 167, 170, 189, 195, 214, 216, 223, 234, 262, 264, 288, 294, 428, 454, 454, 477, 521, 539, 574, 589, 595, 602, 660, 677, 1651, 1655, 1673, 1675, 3504, 3506, 3530, 3532, 3548, 3550, 3656, 3657], "highest_polar_longitudinal_frequency_cm-1": 3690}, "structure": {"cell": {"a": 6.281, "b": 10.021, "c": 6.423, "beta": 115.24}, "sites": [["Na", "4e", 0.0183, 0.1692, 0.4535], ["O", "4e", 0.2156, 0.6785, 0.8296], ["O", "4e", 0.2319, 0.0101, 0.7345], ["H", "4e", 0.2248, 0.5874, 0.7798], ["H", "4e", 0.2527, 0.0418, 0.8856], ["H", "4e", 0.3744, 0.6955, 0.9451], ["H", "4e", 0.386, 0.5212, 0.2536], ["Cl", "4e", 0.2904, 0.122, 0.2159]], "relaxed_in": "r²SCAN+rVV10", "starting_structure": "a measured one from the Crystallography Open Database"}, "ground_state": {"method": "r²SCAN+rVV10", "program": "dft", "energy_above_hull_meV_per_atom": 6, "magnetic_order": "none"}, "notes_on_the_results": {"notes": ["Light that passes straight through the layers has indices of 1.485 and 1.495, which differ by 0.010.", "For a field straight across the layers the static permittivity is 3.88. Of the 2.38 that the ions add to the mean permittivity, 0.29 comes from the vibration at 153 cm⁻¹ (kinetic energy 35% O, 32% Cl and 28% Na) and 0.20 from that at 136 cm⁻¹ (45% O, 27% Cl and 23% Na). The lowest vibration that adds 0.1 or more is at 59 cm⁻¹ (39% Cl, 34% O and 22% Na), and adds 0.10. The polar vibrations' mean frequency, weighted by what each adds and taken over inverse squares, is 149 cm⁻¹.", "The lowest optical vibration's kinetic energy is 41% Cl, 36% O and 20% Na, and the highest one's 94% H.", "The structure's symmetry forbids piezoelectricity."], "on_the_method": {"known_error": "In our tests against measurements, in r²SCAN, electronic permittivities of main-group and closed-shell compounds were typically 4% too high (65 crystals), and static ones under 20 were 4% off (85, mostly measured at room temperature), but no tested crystal was molecular or hydrogen-bonded."}}, "run_times": {"this_property": ["r²SCAN+rVV10 finite-difference Γ-point phonons with their ground state (32 atoms, 32 k-points): 4.5 min on 16 vCPUs (Intel Xeon).", "r²SCAN DFPT permittivity and Born charges with their ground state (32 atoms, 32 k-points, further k-points of its own for the field's response): 18 s on 16 vCPUs (AMD EPYC).", "Together these used 78 vCPU-minutes."]}}